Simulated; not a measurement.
{"formula": "YbAl2Si2", "space_group": "P-3m1", "property": "a calculation that gave no result", "of": {"calculation": "the Boltzmann equation for a metal", "settings": {"spin-orbit": false, "functional": "r2SCAN"}}, "method": {"name": "An attempt at harmonic phonons and their coupling to the electrons by linear response in r²SCAN, without spin–orbit coupling, and then at the Boltzmann equation", "program": "dft"}, "notes": ["The remaining notes are on the crystal's structure and ground state.", "r²SCAN binds trivalent Yb too weakly, by about 0.6 eV for each Yb atom beyond its usual error, and divalent YbCl₂ by 0.4, in our tests against measurement. It also puts Yb's filled 4f levels too high, which narrows the gap of a compound of divalent Yb or closes it."], "caution": "The crystal's structure or ground state is in some doubt; see the notes after the results.", "structure": {"cell": {"a": 4.14, "c": 6.768}, "sites": [["Yb", "1a", 0, 0, 0], ["Al", "2d", "1/3", "2/3", 0.3641], ["Si", "2d", "1/3", "2/3", 0.7431]], "relaxed_in": "r²SCAN", "starting_structure": "a calculated one from the Materials Project"}, "ground_state": {"method": "r²SCAN", "program": "dft", "energy_above_hull_meV_per_atom": 0, "magnetic_order": "none"}, "notes_on_the_results": {"notes": ["No value is given. Its electrons' response to the phonons didn't converge. r²SCAN treats the f electrons of Yb as ordinary band electrons, which is wrong where they are nearly localised. Semilocal functionals put Yb's filled 4f levels too high, which makes metals of some of its compounds that are really insulators, and this may be one.", "The remaining notes are on the crystal's structure and ground state.", "Spin–orbit coupling takes the ground state's density of states at the Fermi level from 0.39 to 1.83 per eV per atom. So large a change may come from a sharp peak, and is then unreliable."]}, "run_times": {"this_calculation": ["r²SCAN single point, 2 runs (5 atoms): 5 s (144 k-points) and 8 s (1,125 k-points) on 4 vCPUs (Intel Xeon).", "r²SCAN relaxation (5 atoms, 450 k-points, 2 steps): 6 s on 4 vCPUs (Intel Xeon).", "r²SCAN DFPT electron–phonon coupling with its ground state, Boltzmann resistivity and Eliashberg equations, with its SCF unconverged (5 atoms, 486 k-points, 18-point q-mesh): 40 min on 16 vCPUs (Intel Xeon).", "Together these used 11 vCPU-hours."]}}